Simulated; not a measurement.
{"formula": "Hf2TiPdN", "space_group": "P4/mmm", "property": "orbital make-up of the electronic states", "method": {"name": "r²SCAN, with Löwdin's projections of the states", "program": "our DFT code", "known_error": "In our tests on 61 crystals, our DFT code and VASP agreed within 0.05 eV on a centre and 1 point on a share nine times in ten, but another choice of orbitals often changes a share by 10 to 60% of itself, and typically moves a centre by 0.1 eV, or by 0.3 for an early metal's d and 0.7 for a metal's p."}, "notes": ["Our DFT code projects the states on free atoms' orbitals, made orthogonal by Löwdin's method, and our own script averages over energy, so counts and shares are approximate.", "A shell's centre is the mean energy of the middle 80% of its filled states, over all its element's atoms, and its marks are the means around their 10% and 90% points. Its count includes its share of the bonds, so a formally empty shell has one too.", "What a shell has below the lowest energy that is counted, as in the 2s bands of N, O and F, is left out, so its count can be short.", "Energies are from the Fermi level, and states are counted down to −12 eV. A shell may have gaps between its marks, so its centre is a mean and needn't be a level. Weight in a distant band can pull a mark far out, and the centre too.", "Densities of states are of both spins, and are converged to about 5%, except beside narrow peaks and in dips. Those at the Fermi level are averaged over about 0.1 eV, so beside a steep edge they take in its tail.", "The rest of the states lies in shells that aren't named, such as most elements' outer s, or in no orbital, as between the atoms. Most metals' empty p shells aren't projected on, so their neighbours' counts and shares take in part of that weight.", "These states are calculated without spin–orbit coupling, which would split Hf 5d."], "structure": {"cell": {"a": 4.375, "c": 4.1}, "sites": [["Hf", "2e", 0, 0.5, 0.5], ["Ti", "1a", 0, 0, 0], ["Pd", "1c", 0.5, 0.5, 0], ["N", "1b", 0, 0, 0.5]], "relaxed_in": "r²SCAN", "starting_structure": "a calculated one from the Alexandria database"}, "values": {"filled_shells": {"Hf 5d": {"electrons_per_atom": 2.8, "centre_eV": -2.52, "lower_mark_eV": -5.9, "upper_mark_eV": -0.5}, "Ti 3d": {"electrons_per_atom": 2.7, "centre_eV": -1.92, "lower_mark_eV": -5.6, "upper_mark_eV": -0.3}, "Pd 4d": {"electrons_per_atom": 9.1, "centre_eV": -3.46, "lower_mark_eV": -4.1, "upper_mark_eV": -2.3}, "N 2p": {"electrons_per_atom": 4.1, "centre_eV": -5.62, "lower_mark_eV": -7.0, "upper_mark_eV": -3.8}}, "states_at_the_fermi_level_per_eV_per_atom": 0.41, "mean_states_per_eV_per_atom_in_ranges_from_the_fermi_level": {"−1.5 to 0 eV": 0.72, "−0.3 to 0 eV": 0.45, "0 to 0.3 eV": 0.69, "0 to 1.5 eV": 0.78}, "shares_at_the_fermi_level_percent": {"Ti 3d": 40, "Hf 5d": 38, "Pd 4d": 10, "N 2p": 1, "the rest": 11}, "states_at_the_fermi_level_per_eV_per_atom_of_its_element": {"Hf 5d": 0.39, "Ti 3d": 0.8, "Pd 4d": 0.21, "N 2p": 0.03}}, "ground_state": {"method": "r²SCAN", "program": "our DFT code", "energy_above_hull_meV_per_atom": 104, "magnetic_order": "none"}, "notes_on_the_results": {"notes": ["Within 1.5 eV of the Fermi level the density of states, per eV and atom and averaged over about 0.1 eV, is highest (1.06) at −1.15 eV. It stays above half of that from −1.38 to −0.28 eV. Within 1.5 eV of the Fermi level it is lowest (0.35) at the lower end of that range."]}, "run_times": {"this_property": ["Our DFT code, r²SCAN single point with density of states (5 atoms, 576 k-points, 3,600-point k-mesh for the density of states): 28 s on 4 vCPUs (AMD EPYC)."]}}